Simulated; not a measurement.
{"formula": "CdAl4Sb4S", "space_group": "R3m", "property": "point defect", "of": {"defect": "Li on Cd's site"}, "method": {"name": "DD-RSH-CAM supercell at one k-point, with the atoms held where r²SCAN+rVV10 left them after a search in PBEsol, and corrected for its size", "program": "VASP 6.6.1, with our DFT code for the band gap and the permittivities, and pydefect 0.10.1 for the correction", "known_error": "Four deep acceptors' levels were 0.4 to 1.2 eV deeper than measured."}, "notes": ["Charges from +1 to −1 were calculated, in a supercell of 70 atoms whose images lie 11.4 Å apart. There, at one mean-value k-point, away from Γ, VASP relaxed eight defect structures with PBEsol, and then, with r²SCAN+rVV10, the best at each charge that the defect held. A relaxation stops, often at its first step in the second functional, once it is predicted to gain under 4 meV more in the first or 8 meV in the second, and that gain is counted. One that runs out of steps may have up to 50 meV left. The size correction (after Kumagai and Oba) uses a static permittivity of 11.3.", "Only the nearest neighbours are listed, so longer bonds may be left out.", "A shallow level's depth isn't the hybrid's own, since the model takes its mass and permittivity from the study in r²SCAN.", "The remaining notes are on the crystal's structure and ground state.", "Without spin–orbit coupling, a narrow gap in r²SCAN+rVV10 of a compound of Sb, Te, Hg or Tl can be too wide as well as too narrow.", "With spin–orbit coupling a gap in r²SCAN+rVV10 is usually too narrow, so it needn't be nearer the real one than the gap without."], "caution": "Some of these results are doubtful; see the notes after them.", "values": {"host_band_gap_eV": 1.46, "stable_charges": [0, -1], "transition_levels": [{"charges": "0/-1", "above_valence_band_eV": 0.05, "below_conduction_band_eV": 1.4, "kind": "shallow acceptor"}]}, "structure": {"cell": {"a": 4.325, "c": 52.529}, "sites": [["Cd", "3a", 0, 0, 0], ["Al", "3a", 0, 0, 0.1961], ["Al", "3a", 0, 0, 0.3936], ["Al", "3a", 0, 0, 0.5973], ["Al", "3a", 0, 0, 0.7948], ["Sb", "3a", 0, 0, 0.1452], ["Sb", "3a", 0, 0, 0.5465], ["Sb", "3a", 0, 0, 0.744], ["Sb", "3a", 0, 0, 0.9475], ["S", "3a", 0, 0, 0.3504]], "relaxed_in": "r²SCAN+rVV10", "starting_structure": "a calculated one, made by putting other elements into a structure from the Materials Project or the Crystallography Open Database and relaxing it with the learned potential PET-OMat"}, "ground_state": {"method": "r²SCAN+rVV10", "program": "our DFT code", "energy_above_hull_meV_per_atom": 16, "magnetic_order": "none"}, "notes_on_the_results": {"notes": ["VASP then ran DD-RSH-CAM on two of the defect's structures and on the perfect cell, with the atoms held. Those are the states that were stable in r²SCAN or might become so, and the hybrid hasn't tested any other charge. The valence-band top is the perfect cell's highest level, moved by r²SCAN's step from its k-point to the true top, and the gap of 1.5 eV is DD-RSH-CAM's by our DFT code. These values leave out spin–orbit coupling, which narrows the ground state's gap by 0.20 eV. DD-RSH-CAM's share of exact exchange falls from 100% at short range to 11% at long range, which is the inverse of the crystal's electronic permittivity, and is half way between at 0.4 Å.", "As the Fermi level rises through the gap, the defect's charge goes from 0 to −1. (0/−1) is shallow: no deeper state of its hole was found, and a hydrogen-like model with a calculated band mass of 0.48 free-electron masses binds it by roughly 0.051 eV. No positive state was found to be stable in the gap.", "Counting from the valence-band top, the study from r²SCAN+rVV10's energies, in HSE06's gap of 1.3 eV, has (0/−1) shallow, about 0.051 eV from the valence-band top by a hydrogen-like model.", "At a charge of −1, it has 3 S at 2.56 to 2.59 Å and 1 Sb at 2.79 Å, where Cd had 3 S at 2.65 Å and 1 Sb at 2.76 Å, and lies 0.3 Å off the site.", "In DD-RSH-CAM some of the charge is in a band at a charge of 0, so that state is left out.", "These further numbers aren't settled. A state at a charge of 0 isn't counted, since some of the charge is in a band. If it is counted, then by DD-RSH-CAM's own states, at 0 and −1, (0/−1) lies 0.09 eV above the valence-band top. The energy of so spread a hole depends on the cell. At its one k-point, the perfect crystal's highest filled level lies 0.22 eV below the valence-band top, and the hole gains up to 0.16 eV by exchange with itself."]}, "run_times": {"this_property": ["Our DFT code, r²SCAN DFPT permittivity and Born charges with their ground state (10 atoms, 100 k-points, 200-point k-mesh for the density and further k-points of its own for the field's response): 58 s on 16 vCPUs (AMD EPYC).", "Our DFT code, RPA@r²SCAN dielectric matrix at one q-point with its ground state (10 atoms, 4 k-points, 1,183 empty bands, 150 eV screening cutoff): 23 s on 16 vCPUs (Intel Xeon).", "Our DFT code, DD-RSH-CAM single point (10 atoms, 64 k-points): 63 s on 16 vCPUs (Intel Xeon).", "Our DFT code, r²SCAN single point, 2 runs (10 atoms): 10 s (49 k-points) and 15 s (169 k-points) on 4 vCPUs (AMD EPYC).", "Our DFT code, r²SCAN single point with band energies, 2 runs (10 atoms, 49 k-points): 8 s (bands at 3 k-points) and 13 s (bands at 28 k-points) on 4 vCPUs (AMD EPYC).", "Our DFT code, HSE06 single point (10 atoms, 64 k-points): 55 s on 16 vCPUs (Intel Xeon).", "Our DFT code, r²SCAN single point with band energies (10 atoms, 100 k-points, bands at 4 k-points): 16 s on 4 vCPUs (Intel Xeon Platinum 8124M).", "Our DFT code, r²SCAN DFPT Γ-point phonons, permittivity and Born charges with their ground state (10 atoms, 100 k-points, 200-point k-mesh for the density and further k-points of its own for the field's response): 5.7 min on 4 vCPUs (Intel Xeon 6975P-C).", "pydefect, finite-size charge corrections, 9 runs: 2 to 5 s each on 4 vCPUs (Intel Xeon), summing to 32 s.", "Its runs, timed or not, include those on the perfect crystal, and the semilocal search for the defect's structures."]}}